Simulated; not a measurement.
{"reaction": "Cu(NMe2) → CuH + MeN=CH2", "what": "β-Hydride elimination from NMe2 in (dimethylamido)copper, in the gas", "ligands": {"NMe2": "dimethylamido"}, "about": "Each species is calculated as one uncharged molecule in vacuum, in its lowest form found, whatever its form in a real solid, liquid or vapour. Molecules are chosen to fill series, and some have never been made.", "series": ["β-Hydride elimination from NMe2 in M(NMe2), in the gas", "β-Hydride elimination from X in CuX, in the gas"], "method": {"program": "The DFT code, in Gaussian basis sets, with all electrons and scalar relativity (X2C).", "structures": "Shapes, conformers and spins were searched with the learned potential OrbMol-v2. The lowest few of each spin were then relaxed in PBE0-D3(BJ), which also gave the harmonic vibrations. That used x2c-TZVPPall on C and H, and the energies' basis on other atoms.", "energies": "Single points on those structures, each with a search for lower electronic states, in x2c-TZVPPall (quadruple zeta from K on) with added diffuse functions, and with no counterpoise correction. Open shells are unrestricted, and so is a singlet where that lowers it. Each species has the spin that is lowest in ωB97M-V, which is the main method. ωB97M(2) is a double hybrid. Its second-order term can fail badly for a partly filled d shell, above all in the first row.", "CCSD(T)": "On restricted Hartree–Fock orbitals, in x2c-TZVPPall, plus MP2's change on going to x2c-QZVPPall with added diffuse functions. Hf to Hg instead have cc-pwCVTZ-PP and cc-pwCVQZ-PP, with core potentials. The valence is correlated, with any shells just under it, and the rest is frozen. It isn't extrapolated to a complete basis.", "thermal_terms": "An ideal gas at 1 bar, of rigid rotors with PBE0-D3(BJ)'s unscaled harmonic vibrations. The entropy of modes under about 100 cm⁻¹ is damped by Grimme's formula. Only one conformer counts, so entropies and free energies of floppy molecules are rough. All the methods share these terms, and the spin–orbit shift.", "charges_and_bond_orders": "Intrinsic charges and spin populations come from the DFT code's own form of intrinsic atomic orbitals, and bond orders are Wiberg–Mayer indices in similar orbitals.", "spin_orbit_coupling": "Only degenerate radicals' first-order lowering is counted, from their PBE0 orbitals, or for a free atom from the DFT code's built-in PBE atom."}, "check_against_measurements": "This kind of step is unchecked, as the check had no such case. On 16 measured enthalpies of reductive elimination (of H2, CH4, SiH4 or a halogen, mostly from groups 13 and 14), ωB97M-V is off by a mean of 11 kJ/mol (3.7%), and passes the marks that were set beforehand.", "check_of_the_search": "Of 139 random reactions that were searched again, with 2.5 times the effort and other random starts, 0 of 263 species and 2 of 32 saddles came out over 4 kJ/mol lower. The largest fall in a barrier was 41 kJ/mol (13%). The reaction enthalpies moved by a mean of 0.1 kJ/mol (0.04%). That leaves out 1 whose repeat hadn't ended.", "products_less_reactants": {"enthalpy_at_298_K_kJ_per_mol": {"ωB97M-V": 56.4, "PBE0-D3(BJ)": 71.7, "r²SCAN-D4": 75.9, "ωB97M(2)": 69.7, "CCSD(T)": 69.4}, "agreement": "The 5 values agree on its sign. They span 19 kJ/mol, or 35% of ωB97M-V's.", "its_parts_kJ_per_mol": {"ωB97M-V electronic energy": 73.3, "spin–orbit shift": 0.0, "PBE0-D3(BJ) zero-point energy": -21.0, "heating to 298 K": 4.2}, "PBE0-D3(BJ)_entropy_at_298_K_J_per_mol_K": 142, "ωB97M-V_Gibbs_energy_at_1_bar_kJ_per_mol": {"298 K": 14, "500 K": -15, "700 K": -43}, "D3(BJ)_dispersion's_part_of_PBE0's_value_kJ_per_mol": 6.9}, "barrier": {"path": "One step, in the reactant's spin, in which a hydrogen moves from the ligand's β carbon to the centre, through a four-membered ring. No other mechanism was searched, and one may be faster.", "search": "It's the lowest found in 16 tries with the learned potential OrbMol-v2, refined in PBE0-D3(BJ). It was followed downhill to both sides in PBE0-D3(BJ) too.", "check_against_measurements": "This reaction counts as unchecked, as the check had too few cases like it. A check on 9 measured activation energies (of β-hydride elimination from alkyls of B, Al and Ga, and of the decay of SiH4, Si2H6 and GeH4) missed its marks, as only 5 gave a saddle in PBE0. With ωB97M-V added for such saddles, 9 of the same cases give one, and ωB97M-V is off by a mean of 10 kJ/mol (6.3%), and most on Si2H6, whose saddle lies under its products. Its changes between like molecules are 83% off, and too few are clear for a verdict.", "from_the_separate_reactants_to_the_saddle_without_tunnelling": {"enthalpy_at_298_K_kJ_per_mol": {"ωB97M-V": 135.0, "PBE0-D3(BJ)": 139.3, "r²SCAN-D4": 139.1, "ωB97M(2)": 140.2, "CCSD(T)": 132.3}, "agreement": "The 5 values agree on its sign. They span 8 kJ/mol, or 6% of ωB97M-V's.", "its_parts_kJ_per_mol": {"ωB97M-V electronic energy": 151.7, "spin–orbit shift": 0.0, "PBE0-D3(BJ) zero-point energy": -16.3, "heating to 298 K": -0.4}, "PBE0-D3(BJ)_entropy_at_298_K_J_per_mol_K": 3, "ωB97M-V_Gibbs_energy_at_1_bar_kJ_per_mol": {"298 K": 134, "500 K": 134, "700 K": 134}, "D3(BJ)_dispersion's_part_of_PBE0's_value_kJ_per_mol": -0.2}, "saddle_in_PBE0-D3(BJ)": {"imaginary_wavenumber_cm⁻¹": 989, "breaking": [{"bond": "C–H", "length_Å": 1.488, "order": 0.54}, {"bond": "Cu–N", "length_Å": 1.975, "order": 0.3}], "forming": [{"bond": "Cu–H", "length_Å": 1.641, "order": 0.2}], "moving_hydrogen's_intrinsic_charge_e": -0.24, "centre's_intrinsic_charge_e": 0.79, "atoms_Å": "Cu 0.000 0.000 0.000; C 0.554 1.852 -0.653; N -0.461 1.308 -1.407; C -0.033 0.860 -2.711; H 0.236 2.525 0.143; H 1.325 0.939 0.235; H 1.456 2.217 -1.159; H -0.894 0.496 -3.274; H 0.710 0.038 -2.689; H 0.423 1.675 -3.293"}}, "rates": {"method": "Transition-state theory for this one path, with no tunnelling or recrossing. It's capped where the step or its reverse would outrun the collisions of hard spheres 5 Å across. It's the forward rate alone, in the high-pressure limit, so a small molecule at a reactor's pressure can be far slower, and a surface far faster. The rates aren't checked against measurements, and an error of 10 kJ/mol changes one 8-fold at 300 °C. The methods share their entropies, whose error can be tenfold too, and isn't in the spread.", "200 °C": {"log10_of_the_rate_per_s": {"ωB97M-V": -1.8, "PBE0-D3(BJ)": -2.3, "r²SCAN-D4": -2.2, "ωB97M(2)": -2.4, "CCSD(T)": -1.5}, "spread_across_methods_in_powers_of_ten": 0.9, "in_ωB97M-V": {"set_by": "the saddle", "ΔH_kJ_per_mol": 135, "log10_of_the_prefactor_of_exp(−ΔH/RT)_per_s": 13.1}}, "300 °C": {"log10_of_the_rate_per_s": {"ωB97M-V": 0.9, "PBE0-D3(BJ)": 0.5, "r²SCAN-D4": 0.5, "ωB97M(2)": 0.4, "CCSD(T)": 1.1}, "spread_across_methods_in_powers_of_ten": 0.7, "in_ωB97M-V": {"set_by": "the saddle", "ΔH_kJ_per_mol": 135, "log10_of_the_prefactor_of_exp(−ΔH/RT)_per_s": 13.2}}, "400 °C": {"log10_of_the_rate_per_s": {"ωB97M-V": 2.8, "PBE0-D3(BJ)": 2.4, "r²SCAN-D4": 2.5, "ωB97M(2)": 2.4, "CCSD(T)": 3.0}, "spread_across_methods_in_powers_of_ten": 0.6, "in_ωB97M-V": {"set_by": "the saddle", "ΔH_kJ_per_mol": 135, "log10_of_the_prefactor_of_exp(−ΔH/RT)_per_s": 13.2}}}, "species": [{"species": "Cu(NMe2)", "name": "(dimethylamido)copper", "formula": "C2H6CuN", "spin": "singlet", "spins_tried": ["singlet", "triplet"], "starts_relaxed": {"by the learned potential": 22, "by DFT, until clearly higher": 2}, "in_PBE0-D3(BJ)": {"bonds_to_the_centre": [{"ligand": "NMe2", "count": 1, "distances_Å": {"Cu–N": 1.811}, "bond_order": 0.78, "relaxed_force_constant_N_per_m": 249, "ligand's_intrinsic_charge_e": -0.46}], "centre's_charge_e": {"intrinsic": 0.46, "Bader": 0.41}, "dipole_moment_D": 2.34, "highest_filled_level_eV": -5.2, "orbital_gap_eV": 2.99, "zero_point_energy_kJ_per_mol": 211.9, "entropy_at_298_K_J_per_mol_K": 315, "strongest_harmonic_infrared_bands_[cm⁻¹,km/mol]": [[975, 42], [1210, 52], [2937, 283], [2973, 122], [3099, 50]], "atoms_Å": "Cu 0.000 0.000 0.000; C 1.057 2.558 -0.133; N 0.116 1.648 -0.741; C 0.225 1.696 -2.179; H 0.839 3.583 -0.472; H 0.965 2.548 0.955; H 2.112 2.362 -0.387; H -0.501 1.030 -2.650; H 1.224 1.441 -2.571; H 0.004 2.719 -2.524"}}, {"species": "CuH", "name": "copper monohydride", "formula": "HCu", "spin": "singlet", "spins_tried": ["singlet", "triplet"], "starts_relaxed": {"by the learned potential": 14, "by DFT, until clearly higher": 2}, "in_PBE0-D3(BJ)": {"bonds_to_the_centre": [{"ligand": "H", "count": 1, "distances_Å": {"Cu–H": 1.461}, "bond_order": 0.94, "relaxed_force_constant_N_per_m": 223, "ligand's_intrinsic_charge_e": -0.25}], "centre's_charge_e": {"intrinsic": 0.25, "Bader": 0.21}, "dipole_moment_D": 2.61, "highest_filled_level_eV": -6.66, "orbital_gap_eV": 4.7, "zero_point_energy_kJ_per_mol": 11.7, "entropy_at_298_K_J_per_mol_K": 196, "strongest_harmonic_infrared_bands_[cm⁻¹,km/mol]": [[1954, 57]], "atoms_Å": "Cu 0.000 0.000 0.000; H -1.442 0.007 -0.235"}}, {"species": "MeN=CH2", "name": "N-methylmethanimine", "formula": "C2H5N", "smiles": "C=NC", "spin": "singlet"}], "run_times": ["search over shapes, conformers and spins, with the learned potential OrbMol-v2, 3 runs (2 to 10 atoms): 13 to 26 s each on 4 vCPUs (AMD EPYC).", "PBE0-D3(BJ) relaxations and vibrations, in the DFT code, 3 runs (2 to 10 atoms): 21 to 175 s each on 4 vCPUs (AMD EPYC).", "single points in four functionals, with PBE0's charges and bond orders, in the DFT code, 4 runs (2 to 10 atoms): 23 to 289 s each on 4 vCPUs (AMD EPYC).", "CCSD(T) in a triple-zeta basis, and MP2 in a quadruple-zeta one, in the DFT code, 3 runs (8 to 10 atoms): 6 to 77 s each on 8 vCPUs (AMD EPYC).", "CCSD(T) in a triple-zeta basis, and MP2 in a quadruple-zeta one, in the DFT code (2 atoms): 7 s on 4 vCPUs (AMD EPYC).", "search for the saddle point, with the learned potential OrbMol-v2 (10 atoms): 83 s on 4 vCPUs (AMD EPYC).", "PBE0-D3(BJ) saddle search and vibrations, in the DFT code (10 atoms): 259 s on 4 vCPUs (AMD EPYC)."]}